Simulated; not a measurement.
{"formula": "Sr2YBiO6", "space_group": "P2_1/c", "property": "effective masses", "method": {"name": "r²SCAN without spin–orbit coupling or phonons, as the bare bands' conductivity masses, averaged over each edge's carriers at 300 K", "program": "The DFT code and BoltzTraP2 26.3.1", "known_error": "We have no test on bands as narrow as its holes', whose masses depend strongly on the functional, and whose real carriers often hop as small polarons, while in our tests the electrons' masses of 12 semiconductors were 8% off HSE06's."}, "notes": ["A carrier's mass is the harmonic mean over directions.", "The distance to the next band is the least at one k-point, among the states within 0.1 eV of the edge.", "Spin–orbit coupling on its heavy atoms can change the masses markedly.", "Coordinates of k are in the reciprocal axes of the conventional cell.", "The remaining notes are on the crystal's structure and ground state.", "The gap in r²SCAN is typically 20 to 30% too narrow, by our tests."], "caution": "The crystal's structure or ground state is in some doubt; see the notes after the results.", "values": {"electron_mass_mₑ": 0.67, "electron_masses_by_direction_mₑ": {"at 9° from the normal to the ab plane": 0.62, "along b": 0.64, "at 9° from a": 0.76}, "electron_density_of_states_mass_mₑ": 0.68, "effective_density_of_conduction_states_at_300_K_per_cm3": 1.4e+19, "conduction_bottom_at": "Γ", "distance_to_the_next_conduction_band_eV": 0.0, "hole_mass_mₑ": 5.9, "hole_masses_by_direction_mₑ": {"along b": 5.0, "at 5° from c": 6.0, "at 5° from the normal to the bc plane": 7.1}, "hole_density_of_states_mass_mₑ": 12, "effective_density_of_valence_states_at_300_K_per_cm3": 1e+21, "valence_top_at": "zone-boundary point k = (0.5, 0, 0)", "distance_to_the_next_valence_band_eV": 0.0}, "structure": {"cell": {"a": 5.891, "b": 6.006, "c": 10.24, "beta": 124.98}, "sites": [["Sr", "4e", 0.2609, 0.0429, 0.75], ["Y", "2a", 0, 0, 0], ["Bi", "2d", 0.5, 0, 0.5], ["O", "4e", 0.1676, 0.0312, 0.2585], ["O", "4e", 0.2616, 0.7001, 0.047], ["O", "4e", 0.353, 0.2151, 0.0497]], "relaxed_in": "r²SCAN", "starting_structure": "a calculated one from the Alexandria database"}, "ground_state": {"method": "r²SCAN", "program": "dft", "energy_above_hull_meV_per_atom": 0, "magnetic_order": "none"}, "notes_on_the_results": {"notes": ["The remaining notes are on the crystal's structure and ground state.", "Learned potentials relaxed some other structures of this formula and put them higher, and DFT didn't calculate them, so one may still be lower."]}, "run_times": {"this_property": ["r²SCAN single point with band energies, 5 runs (20 atoms, 36 k-points): from 14 s (bands at 63 k-points) to 29 s (bands at 290 k-points) on 16 vCPUs (AMD EPYC), summing to 1.8 min.", "BoltzTraP2, band interpolation and Boltzmann transport (20 atoms, 13 bands, 572 irreducible k-points): 7 s on 4 vCPUs (Intel Xeon).", "Together these used 28 vCPU-minutes."]}}